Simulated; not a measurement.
{"formula": "BiSb", "space_group": "R-3m", "property": "orbital make-up of the electronic states", "method": {"name": "r²SCAN+rVV10, with Löwdin's projections of the states", "program": "our DFT code", "known_error": "In our tests on 61 crystals, our DFT code and VASP agreed within 0.05 eV on a centre and 1 point on a share nine times in ten, but another choice of orbitals often changes a share by 10 to 60% of itself, and typically moves a centre by 0.1 eV, or by 0.3 for an early metal's d and 0.7 for a metal's p."}, "notes": ["Our DFT code projects the states on free atoms' orbitals, made orthogonal by Löwdin's method, and our own script averages over energy, so counts and shares are approximate.", "A shell's centre is the mean energy of the middle 80% of its filled states, over all its element's atoms, and its marks are the means around their 10% and 90% points. Its count includes its share of the bonds, so a formally empty shell has one too.", "Energies are from the Fermi level, and states are counted down to −17 eV. A shell may have gaps between its marks, so its centre is a mean and needn't be a level. Weight in a distant band can pull a mark far out, and the centre too.", "Densities of states are of both spins, and are converged to about 5%, except beside narrow peaks and in dips. Those at the Fermi level are averaged over about 0.1 eV, so beside a steep edge they take in its tail.", "The rest of the states lies in shells that aren't named, such as most elements' outer s, or in no orbital, as between the atoms.", "These states are calculated without spin–orbit coupling, which would split Bi 6p and Sb 5p."], "caution": "The crystal's structure or ground state is in some doubt; see the notes after the results.", "structure": {"cell": {"a": 4.42, "c": 23.574}, "sites": [["Bi", "6c", 0, 0, 0.1128], ["Sb", "6c", 0, 0, 0.3798]], "relaxed_in": "r²SCAN+rVV10", "starting_structure": "a calculated one from the Open Quantum Materials Database"}, "values": {"filled_shells": {"Bi 6s": {"electrons_per_atom": 1.9, "centre_eV": -11.13, "lower_mark_eV": -12.7, "upper_mark_eV": -6.2}, "Bi 6p": {"electrons_per_atom": 3.1, "centre_eV": -2.99, "lower_mark_eV": -7.5, "upper_mark_eV": -1.1}, "Sb 5s": {"electrons_per_atom": 1.8, "centre_eV": -9.24, "lower_mark_eV": -12.2, "upper_mark_eV": -4.4}, "Sb 5p": {"electrons_per_atom": 3.2, "centre_eV": -3.04, "lower_mark_eV": -7.7, "upper_mark_eV": -1.1}}, "states_at_the_fermi_level_per_eV_per_atom": 0.073, "mean_states_per_eV_per_atom_in_ranges_from_the_fermi_level": {"−1.5 to 0 eV": 0.4, "−0.3 to 0 eV": 0.11, "0 to 0.3 eV": 0.059, "0 to 1.5 eV": 0.52}, "shares_at_the_fermi_level_percent": {"Bi 6p": 45, "Sb 5p": 35, "Sb 5s": 12, "Bi 6s": 6, "the rest": 3}, "states_at_the_fermi_level_per_eV_per_atom_of_its_element": {"Bi 6s": 0.009, "Bi 6p": 0.065, "Sb 5s": 0.017, "Sb 5p": 0.051}}, "ground_state": {"method": "r²SCAN+rVV10", "program": "our DFT code", "energy_above_hull_meV_per_atom": 19, "magnetic_order": "none"}, "notes_on_the_results": {"notes": ["Within 1.5 eV of the Fermi level the density of states, per eV and atom and averaged over about 0.1 eV, is highest (0.76) at +0.65 eV. Within 1.5 eV of the Fermi level it is lowest (0.030) at +0.05 eV.", "The remaining notes are on the crystal's structure and ground state.", "The crystal lies 19 meV per atom above another structure of this formula, one from the Materials Project in space group R3m."]}, "run_times": {"this_property": ["Our DFT code, r²SCAN+rVV10 single point with density of states (4 atoms, 9×9×9 k-mesh, 17×17×17 k-mesh for the density of states): 25 s on 16 vCPUs (Intel Xeon)."]}}